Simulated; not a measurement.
{"formula": "C14H18Cl2N6O6Pd", "space_group": "P-1", "property": "band gap under pressure", "method": {"name": "r²SCAN+rVV10, from cells of slightly less and more volume with the shape and atoms relaxed, at 0 K", "program": "dft", "known_error": "In our tests of r²SCAN on nine mostly stiff crystals without moments, the gap's dE/d ln V was on average 1.0 eV from the measured one and its dE/dP 7 meV per GPa, though a soft crystal's error per GPa can be many times that."}, "notes": ["Its molecules, chains or layers are only weakly bound to one another, so the modulus, and any slope per GPa, is rough.", "The remaining notes are on the crystal's structure and ground state.", "In a crystal of molecules, the gap in r²SCAN+rVV10 was typically 35 to 45% narrower than by G₀W₀ in our tests."], "structure": {"cell": {"a": 7.319, "b": 8.07, "c": 8.921, "alpha": 75.43, "beta": 76.16, "gamma": 70.9}, "sites": [["Pd", "1a", 0, 0, 0], ["C", "2i", 0.0673, 0.4239, 0.311], ["C", "2i", 0.0835, 0.1407, 0.6515], ["C", "2i", 0.2069, 0.7741, 0.4253], ["C", "2i", 0.2281, 0.8374, 0.2664], ["C", "2i", 0.2952, 0.1203, 0.6395], ["C", "2i", 0.3613, 0.526, 0.8499], ["C", "2i", 0.4145, 0.9499, 0.7138], ["O", "2i", 0.0784, 0.2375, 0.3737], ["O", "2i", 0.3642, 0.2418, 0.5634], ["O", "2i", 0.4555, 0.6654, 0.818], ["N", "2i", 0.0122, 0.7867, 0.4727], ["N", "2i", 0.0486, 0.8912, 0.2212], ["N", "2i", 0.3362, 0.8208, 0.7528], ["H", "2i", 0.0842, 0.4937, 0.6669], ["H", "2i", 0.118, 0.4284, 0.1856], ["H", "2i", 0.1643, 0.4628, 0.3625], ["H", "2i", 0.2067, 0.5766, 0.8987], ["H", "2i", 0.3089, 0.7292, 0.5061], ["H", "2i", 0.3585, 0.8501, 0.183], ["H", "2i", 0.3776, 0.4779, 0.7421], ["H", "2i", 0.4371, 0.4194, 0.9347], ["H", "2i", 0.4369, 0.0647, 0.2725], ["Cl", "2i", 0.188, 0.1881, 0.981]], "relaxed_in": "r²SCAN+rVV10", "starting_structure": "a measured one from the Crystallography Open Database"}, "values": {"gap_slope_with_pressure_meV_per_GPa": -87.3, "gap_slope_with_log_volume_eV": 1.15, "least_direct_gap_slope_with_log_volume_eV": 1.21, "hydrostatic_bulk_modulus_GPa": 13.2}, "ground_state": {"method": "r²SCAN+rVV10", "program": "dft", "energy_above_hull_meV_per_atom": 443, "band_gap_eV": 2.16, "magnetic_order": "none"}, "notes_on_the_results": {"notes": ["With 2% less and more volume (steps of 0.02 in ln V), and the shape and atoms relaxed, the pressure changes by +0.28 and −0.24 GPa, which is a bulk modulus of 13.2 GPa. Each 1% of volume changes a by 0.28%, b by 0.33% and c by 0.38%, and the angles too.", "The r²SCAN+rVV10 gap changes by −23 meV when squeezed and by +23 meV when stretched, so dE/d ln V is 1.15 eV and dE/dP is −87.3 meV per GPa.", "The least direct gap changes by −25 meV when squeezed and by +23 meV when stretched, so its dE/d ln V is 1.21 eV and its dE/dP is −91.3 meV per GPa.", "The remaining notes are on the crystal's structure and ground state.", "Its volume ends 7% smaller than in the measured structure from which it began. The calculation leaves out thermal and zero-point expansion."]}, "run_times": {"this_property": ["r²SCAN+rVV10 relaxation in a fixed cell, 11 runs (47 atoms, 100 k-points): from 17 s (1 step) to 3.4 min (11 steps) on 16 vCPUs, summing to 11 min.", "r²SCAN+rVV10 single point with band energies, 3 runs (47 atoms, bands at 55 k-points): from 9 s (24 k-points) to 9 s (3×3×3 k-mesh) on 16 vCPUs (AMD EPYC), summing to 27 s.", "Together these used 2.9 vCPU-hours."]}}